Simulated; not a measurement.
{"formula": "Ag2SeO3", "space_group": "P2_1/c", "property": "electric field gradients and quadrupole couplings", "method": {"name": "r²SCAN", "program": "dft", "known_error": "In our tests on 74 crystals, 83 quadrupole couplings of various elements lay typically 10% from the measured ones, and within 25% four times in five, though small ones can be far off."}, "notes": ["The gradients are for atoms at rest. Vzz is the tensor's principal value of largest size. A coupling is the size of eQVzz/h, for the isotope's tabulated quadrupole moment Q (Stone, IAEA, INDC(NDS)-0833, 2021). A site's number counts its element's sites in the structure's order.", "The remaining notes are on the crystal's structure and ground state.", "r²SCAN puts Cu's and Ag's filled d levels too high, so such a compound's gap is typically 0.8 to 1.5 eV too narrow, and can close."], "caution": "Some of these results are doubtful; see the notes after them.", "values": {"sites": {"Ag1": {"Vzz_1e21_V_per_m2": 8.75, "asymmetry": 0.86}, "Ag2": {"Vzz_1e21_V_per_m2": 4.12, "asymmetry": 0.4}, "Se": {"Vzz_1e21_V_per_m2": -32.7, "asymmetry": 0.03}, "O1": {"Vzz_1e21_V_per_m2": 12.6, "asymmetry": 0.31, "Vzz_axis": "towards a neighbouring Se", "isotope": "17O", "quadrupole_coupling_size_MHz": 7.83, "highest_NQR_line_MHz": 2.3}, "O2": {"Vzz_1e21_V_per_m2": 12.8, "asymmetry": 0.14, "Vzz_axis": "towards a neighbouring Se", "isotope": "17O", "quadrupole_coupling_size_MHz": 7.93, "highest_NQR_line_MHz": 2.37}, "O3": {"Vzz_1e21_V_per_m2": 12.3, "asymmetry": 0.15, "Vzz_axis": "towards a neighbouring Se", "isotope": "17O", "quadrupole_coupling_size_MHz": 7.62, "highest_NQR_line_MHz": 2.27}}}, "structure": {"cell": {"a": 4.823, "b": 10.358, "c": 6.982, "beta": 90.37}, "sites": [["Ag", "4e", 0.2227, 0.2493, 0.4034], ["Ag", "4e", 0.2303, 0.5846, 0.3729], ["Se", "4e", 0.2507, 0.5925, 0.8426], ["O", "4e", 0.1041, 0.1066, 0.6442], ["O", "4e", 0.273, 0.0344, 0.1869], ["O", "4e", 0.3118, 0.7188, 0.6885]], "relaxed_in": "r²SCAN", "starting_structure": "a measured one from the Crystallography Open Database"}, "ground_state": {"method": "r²SCAN", "program": "dft", "energy_above_hull_meV_per_atom": 0, "magnetic_order": "none"}, "notes_on_the_results": {"notes": ["By Löwdin's projections, O1's p orbital along the axis of Vzz holds 1.42 electrons, and the two across it 1.79 each on average; O2's p orbital along the axis of Vzz holds 1.41 electrons, and the two across it 1.79 each on average; O3's p orbital along the axis of Vzz holds 1.42 electrons, and the two across it 1.79 each on average. These counts move charge from anions to cations, so they compare only between sites with like neighbours, and to about 0.03 electron. In our tests such counts followed large changes of a gradient, but not always those of about 10%.", "Where the asymmetry is near 1, Vzz's sign and axis say little."]}, "run_times": {"this_property": ["r²SCAN single point with electric field gradients (24 atoms, 120 k-points): 14 s on 16 vCPUs (AMD EPYC).", "r²SCAN single point (24 atoms, 120 k-points): 29 s on 16 vCPUs (AMD EPYC).", "Together these used 11 vCPU-minutes."]}}